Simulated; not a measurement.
{"material": "amorphous SiO₂/largely crystalline HfO₂ with an oxide layer of 75% Ca and 25% Sn", "family": "dipole layers between amorphous silica and largely crystalline hafnia", "design": {"dopant": "Sn", "codopant": "Ca", "share": 75}, "added_cations_1e14_per_cm2": {"Ca": 5.44, "Sn": 1.81}, "method": "Learned potentials made this structure. NEP89 quenched the two films, and PET-MAD relaxed them, and then, with every mass set to 25 u, melted the middle of the stack at 5000 K, held it at 3200 K for 4.5 ps, cooled it to 1400 K in 9 ps and then to 100 K, and relaxed it. r²SCAN at 500 eV (PAW, Γ point, dipole correction) then relaxed it for up to 12 steps, towards 0.12 eV/Å. Atoms tagged 0 stayed where the potentials put them, and those tagged 2 moved as one body. The undoped stacks' and crystalline oxides' values were calculated beforehand in the DFT code, with the same PAW files. A threshold shift is the vacuum step of a blank, which is the same stack with a layer of HfO₂, less this stack's.", "check_against_measurements": "This method missed its check: for six elements, differences between mean shifts were 0.32 V off, where 0.25 was allowed and predicting no change gives 0.44. That supports a large change's direction, and not its size. The other quantities are unchecked. No measured shift was compared for Ca. No measured shift was compared for Sn.", "limits": "There is no silicon channel, gate metal or fixed charge, and the layer was put at the interface by hand. The potentials have no explicit long-range electrostatics. PET-MAD's energies favour large dipoles more than r²SCAN's do, so it probably exaggerates differences between layers. The slab's free faces can set its gap. The melt's height is fixed by an assumed volume for each oxide, which the added thickness mostly repeats.", "note": "This is one small glass. Its step scatters from glass to glass by 0.6 to 1.2 V, depending on the layer, so only the mean of many is a prediction. A state's shares are as the DFT code divides it among the atoms, and another division would give other shares.", "zero_of_the_shifts": "The blank only adds HfO₂ to HfO₂, which should shift nothing, yet its vacuum step lies 0.26 ± 0.05 V from that of the stack with no layer, for an unknown cause. So the zero of these shifts is unsure by about that much, and those from the blank were mostly more negative than the measured ones.", "threshold_shift_of_all_cells_V": {"mean": -0.666, "standard_error": 0.08, "cells": 123, "mean_from_the_stack_with_no_layer": -0.394}, "r2SCAN": {"vacuum_step_hafnia_less_silica_eV": -0.95, "slab_gap_eV": 3.32, "highest_filled_state_shares": {"O": 0.95, "Si": 0.0, "Hf": 0.01, "Sn": 0.01, "Ca": 0.02}, "lowest_empty_state_shares": {"O": 0.57, "Si": 0.01, "Hf": 0.04, "Sn": 0.33, "Ca": 0.05}, "threshold_shift_V": 0.182, "largest_force_left_eV_per_angstrom": 0.119, "dopants": {"Ca": {"effective_coordination_number": 4.71, "oxygen_bond_angstrom": 2.359, "share_of_its_oxygens_on_Si": 0.43, "share_of_its_oxygens_on_Hf": 0.52}, "Sn": {"effective_coordination_number": 4.39, "oxygen_bond_angstrom": 2.017, "share_of_its_oxygens_on_Si": 0.0, "share_of_its_oxygens_on_Hf": 0.62}}, "Si_O_Si_bridges": 44, "oxygens_on_one_Si": 8, "O_O_bonds": 0}, "structure_from_the_learned_potentials": {"cell_angstrom": [10.5, 10.5, 29.0], "elements": "O Si Si O O Si Si O O Si O O O O O O Si Si O O O O O Si O O O O O Si O O Si Si Si O O O O O Si O Si O O Si O Si O O O O O O Si Si Si O Si O Si O O O O O Si Si Si O O O O O Hf O O O O O Hf O Hf O Hf O O O O Hf O O O O O Hf O Hf Hf O Hf O O Hf Hf O O O O Hf O O Hf O O Hf Hf O Hf Hf O Hf Hf O O O Hf O O O O Hf O Hf O O Hf Hf O O O O O O O O O Sn Sn Ca Ca O O O O O Ca O Ca O Ca Ca", "tags": "100010010110110111110011000011111010011100101100100110011100101100100111222212212121221211222221122221211212112212211212111111212112211222111111111111111111111111", "positions_angstrom": [[1.496, 3.32, 10.832], [0.858, 0.258, 6.633], [0.683, 7.931, 6.285], [0.767, 7.976, 7.915], [5.711, 0.96, 12.666], [5.648, 7.048, 6.54], [1.409, 3.101, 6.698], [4.094, 6.437, 13.12], [6.904, 7.275, 5.488], [3.11, 10.214, 10.637], [10.418, 9.529, 12.637], [8.52, 2.298, 8.161], [4.447, 9.327, 10.928], [7.398, 5.278, 15.329], [2.857, 6.079, 8.005], [2.437, 10.342, 12.121], [2.681, 6.355, 12.42], [4.103, 2.878, 16.353], [8.918, 7.746, 11.413], [2.214, 9.066, 9.923], [10.346, 3.455, 6.44], [1.143, 9.414, 5.751], [1.666, 2.446, 13.285], [9.34, 9.315, 11.412], [4.306, 6.373, 5.884], [8.108, 4.556, 6.939], [7.948, 8.412, 7.572], [8.141, 2.042, 5.688], [8.177, 10.39, 11.832], [7.806, 2.708, 9.54], [8.019, 5.248, 11.917], [2.534, 6.141, 10.78], [5.409, 8.118, 10.391], [8.178, 8.204, 5.951], [7.096, 1.187, 11.938], [1.36, 10.481, 8.156], [1.685, 6.778, 5.757], [3.12, 1.303, 10.055], [6.431, 9.107, 9.558], [1.816, 7.73, 12.69], [8.206, 0.493, 6.241], [6.148, 6.028, 7.688], [8.703, 3.761, 11.99], [6.993, 0.261, 7.336], [10.107, 3.879, 12.765], [1.512, 9.266, 13.002], [1.627, 2.932, 8.285], [8.802, 3.104, 6.764], [10.109, 9.508, 9.966], [5.395, 8.51, 7.269], [6.852, 3.969, 9.19], [9.01, 3.263, 10.478], [4.63, 6.905, 9.646], [9.749, 0.4, 6.755], [2.838, 5.842, 6.411], [2.517, 2.87, 9.663], [7.867, 6.581, 10.977], [6.433, 7.286, 11.343], [6.639, 9.308, 8.004], [1.596, 1.596, 6.065], [1.2, 3.657, 12.39], [2.412, 4.269, 6.125], [7.703, 0.677, 15.442], [6.97, 1.591, 10.332], [9.667, 7.594, 5.762], [8.064, 9.692, 5.246], [3.442, 5.778, 9.502], [0.899, 9.18, 9.006], [7.376, 5.182, 8.256], [8.1, 6.151, 9.399], [7.816, 2.55, 12.653], [3.631, 4.1, 9.555], [4.699, 6.558, 21.942], [4.369, 8.307, 23.753], [3.221, 10.058, 23.327], [7.178, 4.808, 23.707], [8.648, 1.31, 19.817], [9.622, 8.311, 23.75], [7.221, 10.061, 21.748], [8.845, 2.998, 17.917], [0.557, 1.308, 22.221], [0.863, 4.747, 20.088], [5.814, 4.807, 22.229], [8.661, 8.27, 19.817], [3.224, 3.058, 23.325], [1.926, 4.813, 23.703], [3.702, 10.121, 18.084], [7.227, 6.552, 21.746], [5.148, 1.611, 16.368], [7.623, 10.036, 19.64], [4.697, 3.058, 21.934], [4.695, 10.061, 21.943], [9.948, 6.562, 21.938], [1.924, 1.308, 23.693], [9.622, 4.813, 23.754], [2.272, 10.043, 19.675], [3.373, 8.299, 19.817], [8.477, 6.558, 23.33], [5.812, 1.31, 22.232], [9.62, 1.304, 23.749], [8.475, 3.059, 23.336], [3.635, 2.941, 17.959], [1.971, 3.062, 21.741], [2.185, 3.053, 19.633], [4.885, 4.891, 18.381], [7.227, 3.059, 21.749], [1.01, 9.98, 18.104], [9.947, 3.062, 21.945], [0.847, 1.324, 19.992], [10.108, 1.306, 18.21], [9.941, 10.058, 21.932], [7.18, 8.308, 23.699], [10.131, 4.795, 18.28], [1.971, 10.055, 21.74], [1.976, 6.558, 21.741], [7.591, 3.062, 19.649], [7.474, 6.563, 19.613], [4.366, 1.313, 23.753], [4.796, 8.243, 18.318], [3.224, 6.557, 23.328], [3.398, 1.346, 19.893], [4.929, 1.257, 18.521], [2.24, 6.541, 19.625], [6.095, 4.874, 20.084], [8.779, 6.572, 17.959], [0.926, 3.138, 18.04], [0.562, 4.812, 22.226], [0.834, 6.527, 18.233], [1.928, 8.31, 23.698], [6.283, 10.078, 18.043], [0.867, 8.334, 20.088], [8.475, 10.057, 23.329], [7.178, 1.312, 23.708], [10.151, 8.304, 18.309], [6.093, 8.322, 20.009], [4.368, 4.804, 23.748], [0.561, 8.312, 22.222], [5.81, 8.309, 22.229], [6.122, 6.543, 18.081], [6.146, 1.232, 20.105], [8.644, 4.816, 19.76], [8.963, 10.046, 18.019], [2.895, 2.357, 15.474], [5.021, 8.551, 16.203], [10.093, 8.084, 16.235], [1.695, 9.794, 14.482], [0.099, 1.23, 16.243], [6.618, 9.699, 16.003], [8.792, 6.552, 15.884], [5.46, 6.454, 14.887], [0.772, 3.202, 15.355], [3.64, 6.557, 18.02], [3.389, 4.753, 19.762], [1.843, 5.043, 12.954], [7.608, 8.15, 15.189], [6.172, 3.095, 18.234], [9.689, 9.999, 15.029], [10.082, 4.966, 16.222], [3.606, 1.38, 13.418], [4.787, 4.339, 16.198], [7.279, 3.0, 16.057], [2.225, 0.181, 16.338]]}, "structure_after_r2SCAN": {"cell_angstrom": [10.5, 10.5, 29.0], "elements": "O Si Si O O Si Si O O Si O O O O O O Si Si O O O O O Si O O O O O Si O O Si Si Si O O O O O Si O Si O O Si O Si O O O O O O Si Si Si O Si O Si O O O O O Si Si Si O O O O O Hf O O O O O Hf O Hf O Hf O O O O Hf O O O O O Hf O Hf Hf O Hf O O Hf Hf O O O O Hf O O Hf O O Hf Hf O Hf Hf O Hf Hf O O O Hf O O O O Hf O Hf O O Hf Hf O O O O O O O O O Sn Sn Ca Ca O O O O O Ca O Ca O Ca Ca", "tags": "100010010110110111110011000011111010011100101100100110011100101100100111222212212121221211222221122221211212112212211212111111212112211222111111111111111111111111", "positions_angstrom": [[1.619, 3.276, 10.872], [0.858, 0.258, 6.633], [0.683, 7.931, 6.285], [0.767, 7.976, 7.915], [5.871, 0.908, 12.692], [5.648, 7.048, 6.54], [1.409, 3.101, 6.698], [4.287, 6.281, 13.11], [6.904, 7.275, 5.488], [3.142, 10.184, 10.593], [10.558, 9.393, 12.632], [8.52, 2.298, 8.161], [4.472, 9.294, 10.911], [7.803, 5.024, 15.28], [2.857, 6.079, 8.005], [2.49, 10.331, 12.083], [2.864, 6.271, 12.426], [4.572, 2.5, 16.323], [8.975, 7.706, 11.416], [2.236, 9.041, 9.891], [10.346, 3.455, 6.44], [1.143, 9.414, 5.751], [1.784, 2.453, 13.336], [9.431, 9.264, 11.444], [4.306, 6.373, 5.884], [8.108, 4.556, 6.939], [7.948, 8.412, 7.572], [8.141, 2.042, 5.688], [8.309, 10.368, 11.847], [7.837, 2.728, 9.548], [8.046, 5.233, 11.925], [2.655, 6.049, 10.793], [5.448, 8.094, 10.382], [8.178, 8.204, 5.951], [7.244, 1.16, 11.956], [1.36, 10.481, 8.156], [1.685, 6.778, 5.757], [3.176, 1.272, 10.01], [6.458, 9.1, 9.557], [2.047, 7.678, 12.631], [8.206, 0.493, 6.241], [6.148, 6.028, 7.688], [8.79, 3.77, 11.979], [6.993, 0.261, 7.336], [10.206, 3.913, 12.703], [1.664, 9.182, 12.962], [1.627, 2.932, 8.285], [8.802, 3.104, 6.764], [10.138, 9.492, 9.978], [5.395, 8.51, 7.269], [6.852, 3.969, 9.19], [9.052, 3.312, 10.447], [4.683, 6.882, 9.62], [9.749, 0.4, 6.755], [2.838, 5.842, 6.411], [2.564, 2.85, 9.638], [7.907, 6.563, 10.977], [6.479, 7.281, 11.339], [6.639, 9.308, 8.004], [1.596, 1.596, 6.065], [1.296, 3.653, 12.428], [2.412, 4.269, 6.125], [8.092, 0.41, 15.404], [7.065, 1.583, 10.36], [9.667, 7.594, 5.762], [8.064, 9.692, 5.246], [3.503, 5.741, 9.472], [0.899, 9.18, 9.006], [7.376, 5.182, 8.256], [8.112, 6.144, 9.394], [7.956, 2.529, 12.653], [3.693, 4.062, 9.478], [5.239, 6.202, 21.934], [4.909, 7.951, 23.745], [3.76, 9.702, 23.319], [7.718, 4.452, 23.699], [9.149, 0.956, 19.825], [10.162, 7.954, 23.742], [7.76, 9.705, 21.74], [9.316, 2.648, 17.927], [1.097, 0.952, 22.213], [1.377, 4.404, 20.082], [6.353, 4.451, 22.221], [9.171, 7.923, 19.817], [3.763, 2.701, 23.317], [2.466, 4.457, 23.695], [4.183, 9.77, 18.086], [7.766, 6.196, 21.738], [5.585, 1.209, 16.374], [8.119, 9.682, 19.622], [5.236, 2.702, 21.926], [5.235, 9.704, 21.935], [10.488, 6.205, 21.93], [2.464, 0.952, 23.685], [10.161, 4.457, 23.746], [2.772, 9.686, 19.66], [3.888, 7.938, 19.804], [9.016, 6.202, 23.322], [6.351, 0.954, 22.224], [10.159, 0.948, 23.741], [9.015, 2.703, 23.328], [4.087, 2.568, 17.916], [2.511, 2.706, 21.733], [2.682, 2.706, 19.62], [5.38, 4.536, 18.359], [7.767, 2.702, 21.741], [1.506, 9.612, 18.085], [10.487, 2.706, 21.937], [1.363, 0.967, 19.978], [10.596, 0.96, 18.237], [10.481, 9.702, 21.924], [7.72, 7.951, 23.691], [10.595, 4.462, 18.295], [2.511, 9.699, 21.732], [2.515, 6.201, 21.733], [8.075, 2.706, 19.636], [7.96, 6.22, 19.608], [4.906, 0.956, 23.745], [5.286, 7.886, 18.306], [3.763, 6.201, 23.32], [3.905, 1.008, 19.894], [5.408, 0.903, 18.523], [2.741, 6.184, 19.608], [6.598, 4.518, 20.061], [9.24, 6.234, 17.965], [1.402, 2.816, 18.037], [1.102, 4.456, 22.218], [1.315, 6.175, 18.233], [2.468, 7.954, 23.69], [6.759, 9.72, 18.02], [1.389, 7.98, 20.074], [9.014, 9.701, 23.321], [7.717, 0.956, 23.7], [10.642, 7.955, 18.309], [6.604, 7.977, 19.99], [4.908, 4.448, 23.74], [1.101, 7.955, 22.214], [6.349, 7.953, 22.221], [6.602, 6.188, 18.066], [6.657, 0.88, 20.087], [9.138, 4.468, 19.771], [9.45, 9.704, 18.003], [3.362, 2.031, 15.404], [5.422, 8.232, 16.172], [10.56, 7.71, 16.242], [1.883, 9.624, 14.458], [0.57, 0.896, 16.293], [6.972, 9.451, 15.958], [9.206, 6.246, 15.894], [5.849, 6.195, 14.803], [1.218, 2.886, 15.499], [4.122, 6.2, 17.996], [3.9, 4.388, 19.736], [1.966, 5.023, 12.98], [8.05, 7.909, 15.251], [6.644, 2.741, 18.216], [10.052, 9.684, 15.178], [10.462, 4.624, 16.242], [3.762, 1.404, 13.25], [5.284, 3.948, 16.162], [7.73, 2.728, 16.036], [2.716, -0.199, 16.296]]}, "run_times": ["melt and quench of 2 cells with the learned potential PET-MAD, 64 runs (162 atoms): 1,901 to 6,134 s each on 4 vCPUs (AMD EPYC, Intel Xeon).", "r²SCAN relaxation, 128 runs (162 atoms): 123 to 1,045 s each on 16 vCPUs (AMD EPYC, Intel Xeon).", "HSE06 single point, 4 runs (162 atoms): 644 to 1,051 s each on 16 vCPUs (Intel Xeon)."]}